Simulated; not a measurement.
{"material": "amorphous Ta₀.₈Al₀.₂O₂.₃ on 4H-SiC", "family": "amorphous insulators on GaN and silicon carbide", "design": {"channel": "4H-SiC", "host": "Ta", "guest": "Al", "share": 0.2, "nitrogen": 0}, "what": "one periodic stack of amorphous Ta₀.₈Al₀.₂O₂.₃ and 4H-SiC(0001), with two interfaces", "formula": "Al6Ta24C120H24O81Si120", "method": "Quenched from the melt with the learned potential PET-MAD, and partly relaxed in r²SCAN with the channel's inner planes held. The barriers use this stack's line-up, HSE06 edges for the channel, and dielectric-dependent PBE0 edges for the vibrating glass. The channel is two mirrored halves, whose backs are capped with hydrogen and face each other across a gap.", "check_against_measurements": {"summary": "Barriers for holes were compared with 18 photoemission values from three groups, mostly of simple oxides on GaN. A change of insulator within one group's values was 0.63 eV off, against 1.03 eV for predicting no change, but among the metal oxides alone it was hardly better than predicting no change. Barriers for electrons failed the same check (1.6 eV off, no better than no change), and oxynitrides, the interface's own dipole and the other properties are unchecked.", "properties": {"barrier for holes": {"bar": "missed, with an error in a change of 0.63 eV, where 0.5 was allowed and predicting no change gives 1.03", "least_change_taken_as_resolved": "0.65 eV"}}, "failed": {"barrier for electrons": "an error in a change of 1.63 eV, against a bar of 0.50 and 1.60 for predicting no change"}}, "known_limit": "Against 12 measured cases on GaN and SiC, ten of this method's conduction edges were within about 0.8 eV, as often high as low. MgO's was about 3 eV too low, and that of an oxide of Al and Ti 1.5 eV too high. So a change in the barrier for electrons between insulators was no better than predicting none.", "caveats": ["By our own rule, a cell is partly crystallised if its cations' strongest Bragg peak is over half a perfect crystal's. Glassy ones have 0.15 to 0.4 of it, and some lie between.", "The hybrid's gaps of these glasses can miss those of real films by about 2 eV either way. Silica's is 9.9 eV against a measured 8.9 (Afanas'ev and Stesmans, 2000), and MgO's barriers on GaN are 2.3 eV for holes and 0.1 for electrons, against a measured 1.2 and 2.8 (Supardan and colleagues, 2019)."], "quench_ps": 13.8, "partly_crystallised": false, "strongest_bragg_peak_of_the_cations": 0.218, "barriers_ev": {"electrons": 0.06, "holes": 2.472}, "r2scan_gap_at_one_k_point_ev": 2.132, "largest_force_left_ev_angstrom": 0.077, "structure_from_learned_potential": {"lattice_angstrom": [[9.228, 5.328, 0.0], [-9.228, 5.328, 0.0], [0.0, 0.0, 46.485]], "sites_fractional": [["Si", 0.9964, 0.5007, 0.5878], ["Si", 0.1649, 0.8357, 0.5895], ["Si", 0.9964, 0.9996, 0.5903], ["Si", 0.1646, 0.3346, 0.5902], ["Si", 0.3276, 0.6653, 0.5905], ["Si", 0.3294, 0.172, 0.5921], ["Si", 0.5042, 0.507, 0.5933], ["Si", 0.6688, 0.8406, 0.5901], ["Si", 0.504, 0.0048, 0.5901], ["Si", 0.6682, 0.3362, 0.5874], ["Si", 0.8334, 0.6711, 0.591], ["Si", 0.8364, 0.1707, 0.5863], ["C", 0.165, 0.6687, 0.5758], ["C", 0.3343, 0.0046, 0.5782], ["C", 0.1637, 0.1673, 0.5764], ["C", 0.3353, 0.5024, 0.5777], ["C", 0.4973, 0.8336, 0.5773], ["C", 0.4989, 0.3376, 0.5777], ["C", 0.6667, 0.6712, 0.5774], ["C", 0.8329, 0.0018, 0.5747], ["C", 0.6669, 0.1687, 0.5746], ["C", 0.833, 0.5052, 0.5753], ["C", 1.0, 0.8348, 0.5761], ["C", 0.0021, 0.3382, 0.575], ["Si", 0.1664, 0.6671, 0.5353], ["Si", 0.3334, 0.0012, 0.5363], ["Si", 0.166, 0.1665, 0.536], ["Si", 0.3345, 0.5005, 0.5363], ["Si", 0.4994, 0.833, 0.536], ["Si", 0.4991, 0.3346, 0.5363], ["Si", 0.6663, 0.6671, 0.5363], ["Si", 0.8334, 0.9997, 0.535], ["Si", 0.6662, 0.1665, 0.5347], ["Si", 0.8334, 0.5016, 0.5351], ["Si", 0.9998, 0.8334, 0.5357], ["Si", 0.0009, 0.3342, 0.5349], ["C", 0.1667, 0.5, 0.5219], ["C", 0.3333, 0.8333, 0.5219], ["C", 0.1667, 1.0, 0.5219], ["C", 0.3333, 0.3333, 0.5219], ["C", 0.5, 0.6667, 0.5219], ["C", 0.5, 0.1667, 0.5219], ["C", 0.6667, 0.5, 0.5219], ["C", 0.8333, 0.8333, 0.5219], ["C", 0.6667, 1.0, 0.5219], ["C", 0.8333, 0.3333, 0.5219], ["C", 0.0, 0.6667, 0.5219], ["C", 0.0, 0.1667, 0.5219], ["Si", 0.1667, 0.5, 0.4812], ["Si", 0.3333, 0.8333, 0.4812], ["Si", 0.1667, 1.0, 0.4812], ["Si", 0.3333, 0.3333, 0.4812], ["Si", 0.5, 0.6667, 0.4812], ["Si", 0.5, 0.1667, 0.4812], ["Si", 0.6667, 0.5, 0.4812], ["Si", 0.8333, 0.8333, 0.4812], ["Si", 0.6667, 1.0, 0.4812], ["Si", 0.8333, 0.3333, 0.4812], ["Si", 0.0, 0.6667, 0.4812], ["Si", 0.0, 0.1667, 0.4812], ["C", 0.1667, 0.6667, 0.4676], ["C", 0.3333, 0.0, 0.4676], ["C", 0.1667, 0.1667, 0.4676], ["C", 0.3333, 0.5, 0.4676], ["C", 0.5, 0.8333, 0.4676], ["C", 0.5, 0.3333, 0.4676], ["C", 0.6667, 0.6667, 0.4676], ["C", 0.8333, 0.0, 0.4676], ["C", 0.6667, 0.1667, 0.4676], ["C", 0.8333, 0.5, 0.4676], ["C", 0.0, 0.8333, 0.4676], ["C", 0.0, 0.3333, 0.4676], ["Si", 0.1667, 0.6667, 0.427], ["Si", 0.3333, 0.0, 0.427], ["Si", 0.1667, 0.1667, 0.427], ["Si", 0.3333, 0.5, 0.427], ["Si", 0.5, 0.8333, 0.427], ["Si", 0.5, 0.3333, 0.427], ["Si", 0.6667, 0.6667, 0.427], ["Si", 0.8333, 0.0, 0.427], ["Si", 0.6667, 0.1667, 0.427], ["Si", 0.8333, 0.5, 0.427], ["Si", 0.0, 0.8333, 0.427], ["Si", 0.0, 0.3333, 0.427], ["C", 1.0, 0.5, 0.4136], ["C", 0.1667, 0.8333, 0.4136], ["C", 0.0, 0.0, 0.4136], ["C", 0.1667, 0.3333, 0.4136], ["C", 0.3333, 0.6667, 0.4136], ["C", 0.3333, 0.1667, 0.4136], ["C", 0.5, 0.5, 0.4136], ["C", 0.6667, 0.8333, 0.4136], ["C", 0.5, 1.0, 0.4136], ["C", 0.6667, 0.3333, 0.4136], ["C", 0.8333, 0.6667, 0.4136], ["C", 0.8333, 0.1667, 0.4136], ["Si", 1.0, 0.5, 0.3729], ["Si", 0.1667, 0.8333, 0.3729], ["Si", 0.0, 0.0, 0.3729], ["Si", 0.1667, 0.3333, 0.3729], ["Si", 0.3333, 0.6667, 0.3729], ["Si", 0.3333, 0.1667, 0.3729], ["Si", 0.5, 0.5, 0.3729], ["Si", 0.6667, 0.8333, 0.3729], ["Si", 0.5, 1.0, 0.3729], ["Si", 0.6667, 0.3333, 0.3729], ["Si", 0.8333, 0.6667, 0.3729], ["Si", 0.8333, 0.1667, 0.3729], ["C", 0.1667, 0.6667, 0.3593], ["C", 0.3333, 0.0, 0.3593], ["C", 0.1667, 0.1667, 0.3593], ["C", 0.3333, 0.5, 0.3593], ["C", 0.5, 0.8333, 0.3593], ["C", 0.5, 0.3333, 0.3593], ["C", 0.6667, 0.6667, 0.3593], ["C", 0.8333, 0.0, 0.3593], ["C", 0.6667, 0.1667, 0.3593], ["C", 0.8333, 0.5, 0.3593], ["C", 0.0, 0.8333, 0.3593], ["C", 0.0, 0.3333, 0.3593], ["H", 0.1667, 0.6667, 0.3363], ["H", 0.3333, 0.0, 0.3363], ["H", 0.1667, 0.1667, 0.3363], ["H", 0.3333, 0.5, 0.3363], ["H", 0.5, 0.8333, 0.3363], ["H", 0.5, 0.3333, 0.3363], ["H", 0.6667, 0.6667, 0.3363], ["H", 0.8333, 0.0, 0.3363], ["H", 0.6667, 0.1667, 0.3363], ["H", 0.8333, 0.5, 0.3363], ["H", 0.0, 0.8333, 0.3363], ["H", 0.0, 0.3333, 0.3363], ["Si", 0.0073, 0.5056, 0.0004], ["Si", 0.1672, 0.8324, 0.0], ["Si", 0.9991, 0.0012, 0.9999], ["Si", 0.1693, 0.3336, 0.9998], ["Si", 0.3342, 0.6689, 0.0004], ["Si", 0.331, 0.1652, 0.0006], ["Si", 0.5028, 0.5003, 0.0001], ["Si", 0.6633, 0.8355, 0.0008], ["Si", 0.5044, 0.0002, 0.0003], ["Si", 0.6736, 0.3353, 0.9994], ["Si", 0.8375, 0.6789, 0.9961], ["Si", 0.8355, 0.1692, 0.0008], ["C", 0.169, 0.669, 0.0146], ["C", 0.3351, 0.0006, 0.0127], ["C", 0.1666, 0.1674, 0.0138], ["C", 0.3359, 0.5006, 0.013], ["C", 0.4986, 0.8334, 0.0149], ["C", 0.5029, 0.3328, 0.0128], ["C", 0.6681, 0.6684, 0.0124], ["C", 0.8328, 0.0009, 0.0138], ["C", 0.669, 0.169, 0.0139], ["C", 0.8375, 0.5075, 0.0113], ["C", 0.0021, 0.8361, 0.0131], ["C", 0.0038, 0.3363, 0.014], ["Si", 0.1669, 0.667, 0.0545], ["Si", 0.3334, 0.9998, 0.0538], ["Si", 0.1662, 0.1667, 0.0542], ["Si", 0.3337, 0.5001, 0.0539], ["Si", 0.4996, 0.8333, 0.0546], ["Si", 0.5007, 0.3331, 0.0539], ["Si", 0.6673, 0.6669, 0.0535], ["Si", 0.8332, 0.0002, 0.0542], ["Si", 0.6671, 0.1672, 0.0542], ["Si", 0.8342, 0.5021, 0.0531], ["Si", 0.9999, 0.8332, 0.0537], ["Si", 0.0008, 0.3339, 0.0542], ["C", 0.1667, 0.5, 0.0676], ["C", 0.3333, 0.8333, 0.0676], ["C", 0.1667, 1.0, 0.0676], ["C", 0.3333, 0.3333, 0.0676], ["C", 0.5, 0.6667, 0.0676], ["C", 0.5, 0.1667, 0.0676], ["C", 0.6667, 0.5, 0.0676], ["C", 0.8333, 0.8333, 0.0676], ["C", 0.6667, 1.0, 0.0676], ["C", 0.8333, 0.3333, 0.0676], ["C", 0.0, 0.6667, 0.0676], ["C", 0.0, 0.1667, 0.0676], ["Si", 0.1667, 0.5, 0.1083], ["Si", 0.3333, 0.8333, 0.1083], ["Si", 0.1667, 1.0, 0.1083], ["Si", 0.3333, 0.3333, 0.1083], ["Si", 0.5, 0.6667, 0.1083], ["Si", 0.5, 0.1667, 0.1083], ["Si", 0.6667, 0.5, 0.1083], ["Si", 0.8333, 0.8333, 0.1083], ["Si", 0.6667, 1.0, 0.1083], ["Si", 0.8333, 0.3333, 0.1083], ["Si", 0.0, 0.6667, 0.1083], ["Si", 0.0, 0.1667, 0.1083], ["C", 0.1667, 0.6667, 0.1219], ["C", 0.3333, 0.0, 0.1219], ["C", 0.1667, 0.1667, 0.1219], ["C", 0.3333, 0.5, 0.1219], ["C", 0.5, 0.8333, 0.1219], ["C", 0.5, 0.3333, 0.1219], ["C", 0.6667, 0.6667, 0.1219], ["C", 0.8333, 0.0, 0.1219], ["C", 0.6667, 0.1667, 0.1219], ["C", 0.8333, 0.5, 0.1219], ["C", 0.0, 0.8333, 0.1219], ["C", 0.0, 0.3333, 0.1219], ["Si", 0.1667, 0.6667, 0.1625], ["Si", 0.3333, 0.0, 0.1625], ["Si", 0.1667, 0.1667, 0.1625], ["Si", 0.3333, 0.5, 0.1625], ["Si", 0.5, 0.8333, 0.1625], ["Si", 0.5, 0.3333, 0.1625], ["Si", 0.6667, 0.6667, 0.1625], ["Si", 0.8333, 0.0, 0.1625], ["Si", 0.6667, 0.1667, 0.1625], ["Si", 0.8333, 0.5, 0.1625], ["Si", 0.0, 0.8333, 0.1625], ["Si", 0.0, 0.3333, 0.1625], ["C", 1.0, 0.5, 0.1759], ["C", 0.1667, 0.8333, 0.1759], ["C", 0.0, 0.0, 0.1759], ["C", 0.1667, 0.3333, 0.1759], ["C", 0.3333, 0.6667, 0.1759], ["C", 0.3333, 0.1667, 0.1759], ["C", 0.5, 0.5, 0.1759], ["C", 0.6667, 0.8333, 0.1759], ["C", 0.5, 1.0, 0.1759], ["C", 0.6667, 0.3333, 0.1759], ["C", 0.8333, 0.6667, 0.1759], ["C", 0.8333, 0.1667, 0.1759], ["Si", 1.0, 0.5, 0.2167], ["Si", 0.1667, 0.8333, 0.2167], ["Si", 0.0, 0.0, 0.2167], ["Si", 0.1667, 0.3333, 0.2167], ["Si", 0.3333, 0.6667, 0.2167], ["Si", 0.3333, 0.1667, 0.2167], ["Si", 0.5, 0.5, 0.2167], ["Si", 0.6667, 0.8333, 0.2167], ["Si", 0.5, 1.0, 0.2167], ["Si", 0.6667, 0.3333, 0.2167], ["Si", 0.8333, 0.6667, 0.2167], ["Si", 0.8333, 0.1667, 0.2167], ["C", 0.1667, 0.6667, 0.2302], ["C", 0.3333, 0.0, 0.2302], ["C", 0.1667, 0.1667, 0.2302], ["C", 0.3333, 0.5, 0.2302], ["C", 0.5, 0.8333, 0.2302], ["C", 0.5, 0.3333, 0.2302], ["C", 0.6667, 0.6667, 0.2302], ["C", 0.8333, 0.0, 0.2302], ["C", 0.6667, 0.1667, 0.2302], ["C", 0.8333, 0.5, 0.2302], ["C", 0.0, 0.8333, 0.2302], ["C", 0.0, 0.3333, 0.2302], ["H", 0.1667, 0.6667, 0.2532], ["H", 0.3333, 0.0, 0.2532], ["H", 0.1667, 0.1667, 0.2532], ["H", 0.3333, 0.5, 0.2532], ["H", 0.5, 0.8333, 0.2532], ["H", 0.5, 0.3333, 0.2532], ["H", 0.6667, 0.6667, 0.2532], ["H", 0.8333, 0.0, 0.2532], ["H", 0.6667, 0.1667, 0.2532], ["H", 0.8333, 0.5, 0.2532], ["H", 0.0, 0.8333, 0.2532], ["H", 0.0, 0.3333, 0.2532], ["O", 0.3922, 0.0022, 0.8376], ["Ta", 0.4371, 0.0007, 0.7109], ["O", 0.6904, 0.3431, 0.6219], ["O", 0.051, 0.665, 0.9114], ["O", 0.6477, 0.8396, 0.9664], ["O", 0.4621, 0.6522, 0.6945], ["O", 0.372, 0.85, 0.9218], ["O", 0.6687, 0.4487, 0.6719], ["O", 0.9888, 0.9974, 0.9653], ["O", 0.1118, 0.7689, 0.769], ["O", 0.9613, 0.465, 0.863], ["Ta", 0.364, 0.1604, 0.83], ["O", 0.4237, 0.5214, 0.8119], ["Ta", 0.8085, 0.4187, 0.6547], ["O", 0.8497, 0.7334, 0.9007], ["O", 0.9832, 0.5652, 0.6725], ["Ta", 0.2788, 0.796, 0.8459], ["O", 0.8818, 0.6399, 0.7364], ["O", 0.3281, 0.0042, 0.7435], ["O", 0.8933, 0.4057, 0.7255], ["O", 0.163, 0.3303, 0.964], ["O", 0.0988, 0.7567, 0.8582], ["Ta", 0.7778, 0.2092, 0.7362], ["O", 0.9664, 0.9568, 0.8505], ["O", 0.304, 0.0193, 0.686], ["O", 0.9811, 0.9276, 0.7871], ["O", 0.566, 0.4906, 0.7175], ["Ta", 0.937, 0.2766, 0.7911], ["O", 0.7692, 0.2394, 0.6693], ["O", 0.641, 0.0971, 0.9147], ["Al", 0.8432, 0.8334, 0.6464], ["O", 0.5235, 0.9987, 0.9659], ["O", 0.5523, 0.9575, 0.6802], ["O", 0.2489, 0.1611, 0.8588], ["O", 0.0211, 0.2153, 0.8769], ["O", 0.5166, 0.5217, 0.6293], ["O", 0.7995, 0.9819, 0.6725], ["O", 0.3268, 0.6734, 0.9657], ["O", 0.0297, 0.5041, 0.965], ["O", 0.3174, 0.1837, 0.6266], ["Al", 0.2629, 0.5096, 0.8217], ["O", 0.7325, 0.2106, 0.7743], ["O", 0.4535, 0.8417, 0.7268], ["O", 0.1107, 0.1436, 0.6743], ["O", 0.5172, 0.7194, 0.9163], ["Al", 0.0759, 0.0864, 0.8765], ["O", 0.6966, 0.7301, 0.6745], ["O", 0.8307, 0.6779, 0.6261], ["O", 0.0614, 0.0082, 0.91], ["O", 0.1161, 0.3535, 0.8087], ["Ta", 0.0148, 0.573, 0.7491], ["Ta", 0.6466, 0.8525, 0.7005], ["O", 0.268, 0.1034, 0.7947], ["Ta", 0.5378, 0.5232, 0.6718], ["Ta", 0.7012, 0.0508, 0.6481], ["O", 0.2054, 0.5373, 0.9124], ["Ta", 0.1527, 0.6723, 0.6482], ["O", 0.535, 0.5789, 0.8635], ["O", 0.2568, 0.6725, 0.8163], ["O", 0.6595, 0.5539, 0.783], ["O", 0.0737, 0.9877, 0.7314], ["Ta", 0.3961, 0.3258, 0.9387], ["O", 0.295, 0.6543, 0.6259], ["O", 0.9901, 0.5026, 0.6237], ["Al", 0.0073, 0.3353, 0.9518], ["O", 0.5346, 0.0146, 0.6249], ["O", 0.5951, 0.177, 0.7196], ["O", 0.9756, 0.8396, 0.6734], ["O", 0.1848, 0.5889, 0.7346], ["O", 0.8487, 0.1888, 0.966], ["O", 0.2599, 0.7388, 0.6821], ["O", 0.9671, 0.4728, 0.7835], ["O", 0.8416, 0.712, 0.9616], ["O", 0.3866, 0.7545, 0.8703], ["Ta", 0.8703, 0.9366, 0.8171], ["O", 0.5288, 0.3392, 0.8288], ["O", 0.6873, 0.8661, 0.6255], ["O", 0.1637, 0.8143, 0.9651], ["O", 0.9677, 0.2319, 0.7554], ["O", 0.7729, 0.9436, 0.9206], ["Ta", 0.5767, 0.9087, 0.9348], ["O", 0.6902, 0.3358, 0.964], ["Ta", 0.696, 0.6086, 0.744], ["Ta", 0.2011, 0.7031, 0.937], ["O", 0.515, 0.274, 0.9206], ["O", 0.6934, 0.7707, 0.8189], ["O", 0.3491, 0.3794, 0.6738], ["O", 0.8401, 0.1727, 0.6212], ["O", 0.7461, 0.0299, 0.7236], ["Ta", 0.9017, 0.6182, 0.879], ["O", 0.696, 0.778, 0.7352], ["O", 0.3157, 0.1697, 0.9652], ["O", 0.786, 0.5968, 0.8458], ["O", 0.1601, 0.8212, 0.6258], ["O", 0.8449, 0.0971, 0.8134], ["Ta", 0.8963, 0.8777, 0.9314], ["O", 0.2367, 0.4832, 0.8597], ["O", 0.7658, 0.44, 0.899], ["O", 0.3398, 0.3956, 0.9074], ["O", 0.9777, 0.9804, 0.6246], ["Al", 0.2324, 0.2585, 0.6475], ["Ta", 0.4046, 0.5869, 0.8886], ["Ta", 0.0588, 0.4007, 0.8847], ["O", 0.9232, 0.333, 0.9186], ["Ta", 0.6061, 0.5571, 0.8245], ["O", 0.1594, 0.3331, 0.6248], ["Ta", 0.1162, 0.9959, 0.6912], ["Ta", 0.1552, 0.9571, 0.7651], ["O", 0.4958, 0.4798, 0.9642], ["Ta", 0.7087, 0.2886, 0.9253], ["Al", 0.325, 0.6754, 0.7101]]}, "structure_after_r2scan": {"lattice_angstrom": [[9.228, 5.328, 0.0], [-9.228, 5.328, 0.0], [0.0, 0.0, 46.485]], "sites_fractional": [["Si", 0.996, 0.4991, 0.5877], ["Si", 0.164, 0.8333, 0.5892], ["Si", 0.9956, 0.9972, 0.5901], ["Si", 0.1644, 0.3319, 0.5902], ["Si", 0.3274, 0.6635, 0.5902], ["Si", 0.3284, 0.1679, 0.5915], ["Si", 0.5031, 0.5031, 0.5927], ["Si", 0.6676, 0.8371, 0.5892], ["Si", 0.5037, 0.0023, 0.5896], ["Si", 0.6689, 0.3341, 0.5878], ["Si", 0.8324, 0.6696, 0.5906], ["Si", 0.8355, 0.168, 0.5864], ["C", 0.1647, 0.6668, 0.5757], ["C", 0.3339, 0.0016, 0.5781], ["C", 0.1631, 0.1652, 0.5763], ["C", 0.3344, 0.5003, 0.5778], ["C", 0.4965, 0.8312, 0.5771], ["C", 0.4992, 0.3344, 0.5778], ["C", 0.6654, 0.6683, 0.577], ["C", 0.8325, 0.0, 0.5747], ["C", 0.6666, 0.167, 0.5747], ["C", 0.8323, 0.5033, 0.5754], ["C", 0.9998, 0.8332, 0.576], ["C", 0.0014, 0.3359, 0.5753], ["Si", 0.1662, 0.6667, 0.5352], ["Si", 0.3333, 0.0005, 0.5361], ["Si", 0.1657, 0.166, 0.5359], ["Si", 0.3342, 0.5001, 0.5362], ["Si", 0.4992, 0.8324, 0.5358], ["Si", 0.4993, 0.3338, 0.5362], ["Si", 0.6661, 0.6666, 0.536], ["Si", 0.8334, 0.9996, 0.5349], ["Si", 0.6662, 0.1663, 0.5347], ["Si", 0.8333, 0.5013, 0.5351], ["Si", 0.9999, 0.8332, 0.5356], ["Si", 0.0007, 0.3337, 0.5349], ["C", 0.1667, 0.5, 0.5219], ["C", 0.3333, 0.8333, 0.5219], ["C", 0.1667, 1.0, 0.5219], ["C", 0.3333, 0.3333, 0.5219], ["C", 0.5, 0.6667, 0.5219], ["C", 0.5, 0.1667, 0.5219], ["C", 0.6667, 0.5, 0.5219], ["C", 0.8333, 0.8333, 0.5219], ["C", 0.6667, 1.0, 0.5219], ["C", 0.8333, 0.3333, 0.5219], ["C", 0.0, 0.6667, 0.5219], ["C", 0.0, 0.1667, 0.5219], ["Si", 0.1667, 0.5, 0.4812], ["Si", 0.3333, 0.8333, 0.4812], ["Si", 0.1667, 1.0, 0.4812], ["Si", 0.3333, 0.3333, 0.4812], ["Si", 0.5, 0.6667, 0.4812], ["Si", 0.5, 0.1667, 0.4812], ["Si", 0.6667, 0.5, 0.4812], ["Si", 0.8333, 0.8333, 0.4812], ["Si", 0.6667, 1.0, 0.4812], ["Si", 0.8333, 0.3333, 0.4812], ["Si", 0.0, 0.6667, 0.4812], ["Si", 0.0, 0.1667, 0.4812], ["C", 0.1667, 0.6667, 0.4676], ["C", 0.3333, 0.0, 0.4676], ["C", 0.1667, 0.1667, 0.4676], ["C", 0.3333, 0.5, 0.4676], ["C", 0.5, 0.8333, 0.4676], ["C", 0.5, 0.3333, 0.4676], ["C", 0.6667, 0.6667, 0.4676], ["C", 0.8333, 0.0, 0.4676], ["C", 0.6667, 0.1667, 0.4676], ["C", 0.8333, 0.5, 0.4676], ["C", 0.0, 0.8333, 0.4676], ["C", 0.0, 0.3333, 0.4676], ["Si", 0.1667, 0.6667, 0.427], ["Si", 0.3333, 0.0, 0.427], ["Si", 0.1667, 0.1667, 0.427], ["Si", 0.3333, 0.5, 0.427], ["Si", 0.5, 0.8333, 0.427], ["Si", 0.5, 0.3333, 0.427], ["Si", 0.6667, 0.6667, 0.427], ["Si", 0.8333, 0.0, 0.427], ["Si", 0.6667, 0.1667, 0.427], ["Si", 0.8333, 0.5, 0.427], ["Si", 0.0, 0.8333, 0.427], ["Si", 0.0, 0.3333, 0.427], ["C", 1.0, 0.5, 0.4136], ["C", 0.1667, 0.8333, 0.4136], ["C", 0.0, 0.0, 0.4136], ["C", 0.1667, 0.3333, 0.4136], ["C", 0.3333, 0.6667, 0.4136], ["C", 0.3333, 0.1667, 0.4136], ["C", 0.5, 0.5, 0.4136], ["C", 0.6667, 0.8333, 0.4136], ["C", 0.5, 1.0, 0.4136], ["C", 0.6667, 0.3333, 0.4136], ["C", 0.8333, 0.6667, 0.4136], ["C", 0.8333, 0.1667, 0.4136], ["Si", 1.0, 0.5, 0.3729], ["Si", 0.1667, 0.8333, 0.3729], ["Si", 0.0, 0.0, 0.3729], ["Si", 0.1667, 0.3333, 0.3729], ["Si", 0.3333, 0.6667, 0.3729], ["Si", 0.3333, 0.1667, 0.3729], ["Si", 0.5, 0.5, 0.3729], ["Si", 0.6667, 0.8333, 0.3729], ["Si", 0.5, 1.0, 0.3729], ["Si", 0.6667, 0.3333, 0.3729], ["Si", 0.8333, 0.6667, 0.3729], ["Si", 0.8333, 0.1667, 0.3729], ["C", 0.1667, 0.6667, 0.3593], ["C", 0.3333, 0.0, 0.3593], ["C", 0.1667, 0.1667, 0.3593], ["C", 0.3333, 0.5, 0.3593], ["C", 0.5, 0.8333, 0.3593], ["C", 0.5, 0.3333, 0.3593], ["C", 0.6667, 0.6667, 0.3593], ["C", 0.8333, 0.0, 0.3593], ["C", 0.6667, 0.1667, 0.3593], ["C", 0.8333, 0.5, 0.3593], ["C", 0.0, 0.8333, 0.3593], ["C", 0.0, 0.3333, 0.3593], ["H", 0.1667, 0.6667, 0.3363], ["H", 0.3333, 0.0, 0.3363], ["H", 0.1667, 0.1667, 0.3363], ["H", 0.3333, 0.5, 0.3363], ["H", 0.5, 0.8333, 0.3363], ["H", 0.5, 0.3333, 0.3363], ["H", 0.6667, 0.6667, 0.3363], ["H", 0.8333, 0.0, 0.3363], ["H", 0.6667, 0.1667, 0.3363], ["H", 0.8333, 0.5, 0.3363], ["H", 0.0, 0.8333, 0.3363], ["H", 0.0, 0.3333, 0.3363], ["Si", 0.006, 0.503, 0.0004], ["Si", 0.1661, 0.8295, 0.9996], ["Si", 0.9977, 0.9984, 0.9994], ["Si", 0.168, 0.3308, 0.0001], ["Si", 0.3338, 0.6661, 0.0003], ["Si", 0.3296, 0.1628, 0.0008], ["Si", 0.5023, 0.4977, 1.0], ["Si", 0.6622, 0.832, 0.001], ["Si", 0.5032, 0.9975, 0.0002], ["Si", 0.6711, 0.3327, 0.0002], ["Si", 0.836, 0.6746, 0.9967], ["Si", 0.8324, 0.1673, 0.0008], ["C", 0.1683, 0.6667, 0.0144], ["C", 0.3341, 0.998, 0.0123], ["C", 0.165, 0.1644, 0.0137], ["C", 0.3354, 0.4984, 0.0128], ["C", 0.498, 0.8313, 0.0147], ["C", 0.5012, 0.3306, 0.013], ["C", 0.6672, 0.6658, 0.0125], ["C", 0.8318, 0.9994, 0.0133], ["C", 0.6667, 0.1663, 0.0141], ["C", 0.8366, 0.5046, 0.0114], ["C", 0.0016, 0.834, 0.0128], ["C", 0.0019, 0.3338, 0.0139], ["Si", 0.1668, 0.6667, 0.0544], ["Si", 0.3333, 0.9993, 0.0538], ["Si", 0.1658, 0.1659, 0.0542], ["Si", 0.3338, 0.4998, 0.0539], ["Si", 0.4993, 0.8329, 0.0545], ["Si", 0.5003, 0.3327, 0.054], ["Si", 0.6669, 0.6663, 0.0537], ["Si", 0.833, 1.0, 0.054], ["Si", 0.6665, 0.1664, 0.0543], ["Si", 0.8342, 0.5017, 0.0533], ["Si", 1.0, 0.833, 0.0536], ["Si", 0.0005, 0.3335, 0.0543], ["C", 0.1667, 0.5, 0.0676], ["C", 0.3333, 0.8333, 0.0676], ["C", 0.1667, 1.0, 0.0676], ["C", 0.3333, 0.3333, 0.0676], ["C", 0.5, 0.6667, 0.0676], ["C", 0.5, 0.1667, 0.0676], ["C", 0.6667, 0.5, 0.0676], ["C", 0.8333, 0.8333, 0.0676], ["C", 0.6667, 1.0, 0.0676], ["C", 0.8333, 0.3333, 0.0676], ["C", 0.0, 0.6667, 0.0676], ["C", 0.0, 0.1667, 0.0676], ["Si", 0.1667, 0.5, 0.1083], ["Si", 0.3333, 0.8333, 0.1083], ["Si", 0.1667, 1.0, 0.1083], ["Si", 0.3333, 0.3333, 0.1083], ["Si", 0.5, 0.6667, 0.1083], ["Si", 0.5, 0.1667, 0.1083], ["Si", 0.6667, 0.5, 0.1083], ["Si", 0.8333, 0.8333, 0.1083], ["Si", 0.6667, 1.0, 0.1083], ["Si", 0.8333, 0.3333, 0.1083], ["Si", 0.0, 0.6667, 0.1083], ["Si", 0.0, 0.1667, 0.1083], ["C", 0.1667, 0.6667, 0.1219], ["C", 0.3333, 0.0, 0.1219], ["C", 0.1667, 0.1667, 0.1219], ["C", 0.3333, 0.5, 0.1219], ["C", 0.5, 0.8333, 0.1219], ["C", 0.5, 0.3333, 0.1219], ["C", 0.6667, 0.6667, 0.1219], ["C", 0.8333, 0.0, 0.1219], ["C", 0.6667, 0.1667, 0.1219], ["C", 0.8333, 0.5, 0.1219], ["C", 0.0, 0.8333, 0.1219], ["C", 0.0, 0.3333, 0.1219], ["Si", 0.1667, 0.6667, 0.1625], ["Si", 0.3333, 0.0, 0.1625], ["Si", 0.1667, 0.1667, 0.1625], ["Si", 0.3333, 0.5, 0.1625], ["Si", 0.5, 0.8333, 0.1625], ["Si", 0.5, 0.3333, 0.1625], ["Si", 0.6667, 0.6667, 0.1625], ["Si", 0.8333, 0.0, 0.1625], ["Si", 0.6667, 0.1667, 0.1625], ["Si", 0.8333, 0.5, 0.1625], ["Si", 0.0, 0.8333, 0.1625], ["Si", 0.0, 0.3333, 0.1625], ["C", 1.0, 0.5, 0.1759], ["C", 0.1667, 0.8333, 0.1759], ["C", 0.0, 0.0, 0.1759], ["C", 0.1667, 0.3333, 0.1759], ["C", 0.3333, 0.6667, 0.1759], ["C", 0.3333, 0.1667, 0.1759], ["C", 0.5, 0.5, 0.1759], ["C", 0.6667, 0.8333, 0.1759], ["C", 0.5, 1.0, 0.1759], ["C", 0.6667, 0.3333, 0.1759], ["C", 0.8333, 0.6667, 0.1759], ["C", 0.8333, 0.1667, 0.1759], ["Si", 1.0, 0.5, 0.2167], ["Si", 0.1667, 0.8333, 0.2167], ["Si", 0.0, 0.0, 0.2167], ["Si", 0.1667, 0.3333, 0.2167], ["Si", 0.3333, 0.6667, 0.2167], ["Si", 0.3333, 0.1667, 0.2167], ["Si", 0.5, 0.5, 0.2167], ["Si", 0.6667, 0.8333, 0.2167], ["Si", 0.5, 1.0, 0.2167], ["Si", 0.6667, 0.3333, 0.2167], ["Si", 0.8333, 0.6667, 0.2167], ["Si", 0.8333, 0.1667, 0.2167], ["C", 0.1667, 0.6667, 0.2302], ["C", 0.3333, 0.0, 0.2302], ["C", 0.1667, 0.1667, 0.2302], ["C", 0.3333, 0.5, 0.2302], ["C", 0.5, 0.8333, 0.2302], ["C", 0.5, 0.3333, 0.2302], ["C", 0.6667, 0.6667, 0.2302], ["C", 0.8333, 0.0, 0.2302], ["C", 0.6667, 0.1667, 0.2302], ["C", 0.8333, 0.5, 0.2302], ["C", 0.0, 0.8333, 0.2302], ["C", 0.0, 0.3333, 0.2302], ["H", 0.1667, 0.6667, 0.2532], ["H", 0.3333, 0.0, 0.2532], ["H", 0.1667, 0.1667, 0.2532], ["H", 0.3333, 0.5, 0.2532], ["H", 0.5, 0.8333, 0.2532], ["H", 0.5, 0.3333, 0.2532], ["H", 0.6667, 0.6667, 0.2532], ["H", 0.8333, 0.0, 0.2532], ["H", 0.6667, 0.1667, 0.2532], ["H", 0.8333, 0.5, 0.2532], ["H", 0.0, 0.8333, 0.2532], ["H", 0.0, 0.3333, 0.2532], ["O", 0.377, 0.9709, 0.8352], ["Ta", 0.4133, 0.9622, 0.7071], ["O", 0.6946, 0.3367, 0.6223], ["O", 0.0506, 0.6538, 0.9104], ["O", 0.6447, 0.8294, 0.9663], ["O", 0.45, 0.6276, 0.6922], ["O", 0.3678, 0.8383, 0.9213], ["O", 0.6749, 0.4418, 0.6716], ["O", 0.9848, 0.9917, 0.9646], ["O", 0.0952, 0.7392, 0.769], ["O", 0.9524, 0.4399, 0.8635], ["Ta", 0.352, 0.1309, 0.8282], ["O", 0.4045, 0.4787, 0.8122], ["Ta", 0.8116, 0.4048, 0.6554], ["O", 0.8412, 0.7117, 0.9011], ["O", 0.9889, 0.5515, 0.6732], ["Ta", 0.2639, 0.7666, 0.8446], ["O", 0.8697, 0.6177, 0.7356], ["O", 0.3023, 0.9541, 0.7401], ["O", 0.873, 0.3809, 0.7244], ["O", 0.1592, 0.3242, 0.9645], ["O", 0.0828, 0.7275, 0.8564], ["Ta", 0.7571, 0.1837, 0.734], ["O", 0.9425, 0.9278, 0.8504], ["O", 0.2922, 0.0074, 0.6837], ["O", 0.9707, 0.898, 0.7874], ["O", 0.557, 0.467, 0.7168], ["Ta", 0.9178, 0.2482, 0.7893], ["O", 0.7645, 0.2231, 0.6704], ["O", 0.6401, 0.0814, 0.9148], ["Al", 0.8393, 0.8297, 0.6463], ["O", 0.5233, 0.9933, 0.9655], ["O", 0.5472, 0.9357, 0.6785], ["O", 0.2283, 0.1259, 0.8557], ["O", 0.0124, 0.1913, 0.8767], ["O", 0.5146, 0.5117, 0.6288], ["O", 0.7954, 0.9634, 0.6717], ["O", 0.3287, 0.6696, 0.9653], ["O", 0.0303, 0.5011, 0.9647], ["O", 0.3126, 0.1721, 0.626], ["Al", 0.2473, 0.4765, 0.8217], ["O", 0.7154, 0.186, 0.7723], ["O", 0.4517, 0.8159, 0.7251], ["O", 0.101, 0.1342, 0.6741], ["O", 0.5114, 0.705, 0.9156], ["Al", 0.061, 0.058, 0.8753], ["O", 0.6894, 0.7133, 0.6741], ["O", 0.8285, 0.6775, 0.6255], ["O", 0.0542, 0.984, 0.909], ["O", 0.0954, 0.3271, 0.8078], ["Ta", 0.0006, 0.5484, 0.748], ["Ta", 0.6378, 0.8307, 0.7002], ["O", 0.2632, 0.0774, 0.7918], ["Ta", 0.5337, 0.5055, 0.6707], ["Ta", 0.6976, 0.037, 0.6475], ["O", 0.1994, 0.5194, 0.9123], ["Ta", 0.1535, 0.6701, 0.648], ["O", 0.5244, 0.5607, 0.8627], ["O", 0.2464, 0.6414, 0.8156], ["O", 0.6436, 0.5214, 0.7826], ["O", 0.0645, 0.9733, 0.7317], ["Ta", 0.4057, 0.3187, 0.9391], ["O", 0.2952, 0.6536, 0.626], ["O", 0.9925, 0.5027, 0.6238], ["Al", 0.0079, 0.3316, 0.9523], ["O", 0.534, 0.0087, 0.6246], ["O", 0.5707, 0.1384, 0.7179], ["O", 0.9707, 0.8298, 0.6733], ["O", 0.1698, 0.5649, 0.7324], ["O", 0.8415, 0.1903, 0.9657], ["O", 0.2625, 0.7421, 0.6833], ["O", 0.9497, 0.4468, 0.782], ["O", 0.8393, 0.703, 0.9619], ["O", 0.3691, 0.7286, 0.8703], ["Ta", 0.8529, 0.9056, 0.8161], ["O", 0.5188, 0.3082, 0.8286], ["O", 0.6837, 0.8588, 0.6249], ["O", 0.1618, 0.8076, 0.9645], ["O", 0.9544, 0.2113, 0.7537], ["O", 0.767, 0.9266, 0.92], ["Ta", 0.5701, 0.8935, 0.9349], ["O", 0.6849, 0.3321, 0.9647], ["Ta", 0.6829, 0.5828, 0.7439], ["Ta", 0.1968, 0.6926, 0.9371], ["O", 0.5172, 0.2577, 0.9207], ["O", 0.678, 0.7367, 0.8169], ["O", 0.3483, 0.3561, 0.6732], ["O", 0.8378, 0.1673, 0.6216], ["O", 0.742, 0.0095, 0.7223], ["Ta", 0.8919, 0.5962, 0.8796], ["O", 0.6814, 0.7518, 0.7349], ["O", 0.3156, 0.165, 0.9652], ["O", 0.769, 0.5646, 0.8466], ["O", 0.157, 0.8161, 0.6257], ["O", 0.827, 0.0642, 0.8103], ["Ta", 0.8912, 0.863, 0.9318], ["O", 0.2286, 0.456, 0.8598], ["O", 0.7659, 0.4218, 0.901], ["O", 0.3403, 0.3801, 0.9078], ["O", 0.9756, 0.9775, 0.6245], ["Al", 0.2255, 0.2431, 0.6469], ["Ta", 0.3962, 0.5682, 0.8888], ["Ta", 0.052, 0.3774, 0.8848], ["O", 0.9226, 0.3181, 0.919], ["Ta", 0.5918, 0.5251, 0.8245], ["O", 0.1608, 0.3285, 0.6249], ["Ta", 0.1081, 0.9876, 0.6912], ["Ta", 0.1417, 0.9289, 0.7641], ["O", 0.5007, 0.476, 0.964], ["Ta", 0.7092, 0.2704, 0.9278], ["Al", 0.3162, 0.6516, 0.7093]]}, "definitions": "The barrier for holes is the channel's valence edge less the insulator's, and that for electrons is the insulator's conduction edge less the channel's. By our own rule, the glass's valence edge passes over one filled level for every 20 anions, which in oxides usually puts it 0.2 to 0.7 eV under the highest, and with nitrogen can put it further. Its conduction edge passes over up to as many empty levels that are spread over fewer than ten atoms.", "run_times": ["r²SCAN and HSE06 on the channel's crystal (8 atoms): 8 s on 16 vCPUs (Intel Xeon).", "melt, quench and vibrations of the glass with PET-MAD, 6 runs (99 atoms): 953 to 1,958 s each on 4 vCPUs (AMD EPYC, Intel Xeon).", "r²SCAN relaxation of the glass in the DFT code, 6 runs (99 atoms): 158 to 726 s each on 16 vCPUs (AMD EPYC, Intel Xeon).", "levels of the glass in the DFT code, once with HSE06 and twice with dielectric-dependent PBE0, 6 runs (99 atoms): 234 to 569 s each on 16 vCPUs (AMD EPYC, Intel Xeon).", "melt and quench of the insulator on the channel with PET-MAD, 10 runs (279 atoms): 725 to 3,157 s each on 16 vCPUs (AMD EPYC, Intel Xeon).", "r²SCAN relaxation of the stack in the DFT code, 10 runs (375 atoms): 165 to 939 s each on 16 vCPUs (AMD EPYC, Intel Xeon)."]}